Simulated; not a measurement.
{"formula": "Y5ScRu6", "space_group": "Immm", "property": "Mössbauer parameters", "of": {"nucleus": "99Ru"}, "method": {"name": "r²SCAN", "program": "dft", "known_error": "In our tests its isomer shifts missed 11 measured ones by 0.06 mm/s on average, of a range of 1.9."}, "notes": ["The parameters are for atoms at rest. Velocities are for the γ ray of 89.4 keV. The coupling is eQVzz, for the excited level's tabulated quadrupole moment Q of +231 mb (Stone, IAEA, INDC(NDS)-0833, 2021). A site's number counts its element's sites in the structure's order.", "The isomer shift is against Ru metal, from the density at the nucleus by a straight line that is fitted to the measured shifts of 11 sites. Four of those are complex ions, which we calculated in salts of our own choice. We haven't compared this nucleus's calculated couplings with measured ones."], "values": {"sites": {"Ru1": {"isomer_shift_mm_per_s": -0.2, "quadrupole_coupling_mm_per_s": -0.14, "Vzz_1e21_V_per_m2": -1.83, "asymmetry": 0.72, "Vzz_axis": "along a"}, "Ru2": {"isomer_shift_mm_per_s": -0.19, "quadrupole_coupling_mm_per_s": -0.13, "Vzz_1e21_V_per_m2": -1.69, "asymmetry": 0.14, "Vzz_axis": "along its bonds to Sc and Y"}}, "mean_isomer_shift_mm_per_s": -0.2}, "structure": {"cell": {"a": 4.745, "b": 6.723, "c": 14.256}, "sites": [["Y", "2a", 0, 0, 0], ["Y", "4i", 0, 0, 0.3359], ["Y", "4j", 0.5, 0, 0.1669], ["Sc", "2d", 0.5, 0, 0.5], ["Ru", "4h", 0, 0.2427, 0.5], ["Ru", "8l", 0, 0.2539, 0.1633]], "relaxed_in": "r²SCAN", "starting_structure": "a calculated one from the Alexandria database"}, "ground_state": {"method": "r²SCAN", "program": "dft", "energy_above_hull_meV_per_atom": 45, "magnetic_order": "none"}, "notes_on_the_results": {"notes": ["At Ru1, a coarser mesh of k-points changes the quadrupole coupling by 0.01 mm/s.", "At Ru2, a coarser mesh of k-points changes the quadrupole coupling by 0.01 mm/s.", "By Löwdin's projections, Ru1's d orbitals hold 7.58 electrons, and dxy + dx²−y² − (dxz + dyz)/2 − dz² is +0.01, with z along the axis of Vzz; Ru2's d orbitals hold 7.58 electrons, and dxy + dx²−y² − (dxz + dyz)/2 − dz² is +0.01, with z along the axis of Vzz. These counts move charge from anions to cations, so they compare only between sites with like neighbours, and to about 0.03 electron. A positive imbalance makes Vzz more positive, but uneven p orbitals, which aren't counted, often outweigh it."]}, "run_times": {"this_property": ["r²SCAN single point with electric field gradients, 2 runs (12 atoms): 14 s (432 k-points) and 26 s (960 k-points) on 16 vCPUs (Intel Xeon).", "r²SCAN single point (12 atoms, 432 k-points): 10 s on 16 vCPUs (AMD EPYC).", "Together these used 13 vCPU-minutes."]}}